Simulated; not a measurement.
{"formula": "Be2Si2AsP3", "space_group": "C2", "property": "band gap", "method": {"name": "HSE06, without phonons or spin–orbit coupling, but for the values that name the coupling", "program": "dft", "known_error": "In our tests on 150 semiconductors to which it gave 1 to 4 eV, HSE06 missed the measured gap by 0.3 eV on average, and was up to about 1 eV too narrow in ionic ones."}, "notes": ["Coordinates of k are in the reciprocal axes of the conventional cell."], "structure": {"cell": {"a": 11.519, "b": 5.168, "c": 5.173, "beta": 116.53}, "sites": [["Be", "4c", 0.128, 0, 0.8702], ["Si", "4c", 0.1268, 0.4868, 0.3824], ["As", "2a", 0, 0.761, 0], ["P", "2b", 0, 0.2283, 0.5], ["P", "4c", 0.25, 0.2424, 0.2379]], "relaxed_in": "r²SCAN", "starting_structure": "a calculated one from the Open Quantum Materials Database"}, "values": {"band_gap_eV": 1.68, "gap_type": "indirect", "valence_top_at": "Γ", "conduction_bottom_at": "zone-boundary point k = (1, 0, 0)", "least_direct_gap_eV": 1.79, "least_direct_gap_at": "Γ", "band_gap_with_spin_orbit_eV": 1.64}, "ground_state": {"method": "r²SCAN", "program": "dft", "energy_above_hull_meV_per_atom": 4, "band_gap_eV": 1.29, "magnetic_order": "none"}, "notes_on_the_results": {"notes": ["The gap with spin–orbit coupling is HSE06's, less the 0.04 eV that the coupling takes from the gap in r²SCAN on this structure."]}, "run_times": {"this_property": ["HSE06 single point with band energies (8 atoms, 128 k-points, bands at 1 k-point): 57 s on 16 vCPUs (Intel Xeon).", "r²SCAN+SOC single point with band energies (8 atoms, 75 k-points, with a search for the band edges): 61 s on 16 vCPUs (AMD EPYC).", "Together these used 31 vCPU-minutes.", "Of these, the runs added for a study of the band edges with spin–orbit coupling used 16 vCPU-minutes."]}}